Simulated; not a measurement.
{"property": "adsorption energy", "adsorbate": "PH3", "adsorbate_name": "phosphine", "adsorbate_formula": "H3P", "surface": "bare hexagonal La₂O₃(0001)", "series": ["Adsorption of the hydrides of Si, P, S and Cl on bare hexagonal La₂O₃(0001), changing the element", "Adsorption of the hydrides of group 15 on bare hexagonal La₂O₃(0001), changing the element", "Adsorption of PH3 on bare oxides, changing the oxide", "Adsorption of PH3 on hexagonal La₂O₃(0001), changing how the surface is ended"], "definition": "The energy of the slab with one adsorbate, less those of the relaxed clean slab and the free adsorbate, so that a negative one means binding. It has no zero-point, thermal or spin–orbit term.", "method": "Plane-wave PAW DFT in our DFT code, with a dipole correction and Gaussian smearing of 0.01 eV, extrapolated to none. r²SCAN+rVV10 relaxed the slabs at a cutoff of 570 eV with the Γ point. rev-vdW-DF2, RPBE-D3, HSE06-D3 and ωB97M-V are self-consistent single points on those structures, at 510 eV (570 for ωB97M-V). D3 is the dftd3 library's, with zero damping for RPBE and Becke–Johnson damping for HSE06. VASP 6.6.1 repeated the main single points at 600 eV, from two starts of the spins and with a free moment. The free adsorbate is in a box, at Γ. Our DFT code's cutoffs are the middle of a smooth edge, and its single points have its search for lower electronic states. The slab's runs have no spin, and that with the adsorbate was tested for a magnetic state.", "slab": "The slab was cut from the bulk crystal, with 2 layers of five planes, of which the lowest is held. Its back is bare and relaxed. Its cell has 54 O and 36 La, and one adsorbate on one side, which is 0.83 per nm².", "search": "The learned potential PET-MAD with D3 proposed poses from 80 starts and 48 further moves. DFT took a few steps in 10 trials, and went on to relax 4. The search was for the whole molecule, and didn't look for its reactions, whose products may lie much lower. Starts were put in contact, so a barrier may lie between the gas and a structure here.", "known_errors": "Against 25 measured energies of small molecules on bare MgO, TiO₂ and ZnO, r²SCAN+rVV10 passed our check. It missed them by 0.12 eV on average (20% of their mean), always binding too strongly, and changes between like cases by 0.08 eV (23%). The other methods' errors in the energies were 9% in rev-vdW-DF2, 17% in RPBE-D3, 24% in HSE06-D3 and 19% in ωB97M-V. None of those adsorbates had P, so this case counts as unchecked. In 76 adsorptions of molecules on silicon and, less often, its oxide and nitride, mostly weak ones, the mean differences from our values corrected to CCSD(T) were 8% (0.05 eV) for r²SCAN+rVV10, 10% for rev-vdW-DF2, 12% for ωB97M-V, 15% for RPBE-D3 and 17% for HSE06-D3. In 70 random cases, two searches that were at least as thorough as this one differed by over 0.05 eV in five (by up to 1.2 eV, or about 50%), and in a sixth only one of them found a minimum with the molecule whole. So a lower structure is missed in a few per cent or more. In 25 cases, 1.3 to 2 times the area moved the energy by 0.02 eV on average (1%), and 0.19 at most. In 27 cases on nine crystalline faces, a slab half as thick again moved it by 0.01 eV on average (1%) and 0.08 at most, but on rutile TiO₂(110) the thickness moved it by up to 0.3 eV (12%).", "adsorption_energy_eV": {"r²SCAN+rVV10": -0.39, "rev-vdW-DF2": -0.34, "RPBE-D3": -0.33, "HSE06-D3": -0.52, "ωB97M-V": -0.4, "r²SCAN+rVV10 in VASP": -0.39}, "agreement": "The 5 functionals agree on the sign. They span 0.19 eV, or 49% of r²SCAN+rVV10's value.", "in_r²SCAN+rVV10": {"geometry": {"about": "A bond here is a distance within 0.4 Å of the sum of two covalent radii, or 0.3 Å with H.", "binding": "Its P is bonded to 1 La of the surface.", "bonds_to_the_surface": {"adsorbate P (which had bonds to 3 H) to surface La (which had bonds to 6 O)": {"ang": [3.25], "bond_index_ICOBI": [0.28]}}, "height_of_its_lowest_P_over_the_outermost_O_ang": 2.58, "its_most_changed_bonds_free_and_adsorbed_ang": {"P–H": [[1.419, 1.414], [1.419, 1.416], [1.419, 1.42]]}, "angles_free_and_adsorbed_deg": {"at its bonded P": [[92.8, 92.8, 92.8], [94.7, 95.0, 95.2]]}, "largest_move_in_the_slab_but_for_H_ang": {"O": 0.03}, "shortest_distance_to_its_periodic_images_ang": 9.81}, "parts_of_the_energy_eV": {"straining_the_slab": 0.01, "straining_the_adsorbate": 0.01, "joining_the_two_in_those_shapes": -0.41}, "rVV10's_term_within_the_whole_eV": -0.14, "bader_charges_e": {"net_on_the_adsorbate's_atoms": 0.01, "at_its_closest_bonds_before_and_after": {"adsorbate P (which had bonds to 3 H)": [1.52, 1.55], "surface La (which had bonds to 6 O)": [2.09, 2.07]}}, "dipole_of_the_free_adsorbate_debye": 0.64, "shift_of_the_vacuum_level_on_adsorption_eV": -0.22, "vibrations": {"about": "Harmonic and unscaled. The slab is fixed but for atoms bonded to the adsorbate (unless 6.5 or more times as heavy as their partner), so some modes are partly the slab's. The zero-point change is with all of it fixed. The adsorbed list has only modes with over 12% of their kinetic energy on the adsorbate. Modes against the surface are rough, and those under 100 cm⁻¹ aren't listed.", "free_per_cm": [2404, 2403, 2392, 1132, 1132, 1000], "adsorbed_per_cm": [2427, 2412, 2385, 1124, 1115, 992, 293, 236, 167, 148, 136], "change_of_zero_point_energy_on_adsorption_eV": 0.05}, "structure": {"about": "In Å, from the slab's nearest atom, with z along the outward normal.", "cell_ang": [[11.786, 0.0, 0.0], [-5.893, 10.207, 0.0], [0.0, 0.0, 27.0]], "adsorbate": ["P 1.58 -0.48 2.58", "H 0.29 -0.66 3.14", "H 2.27 -0.61 3.81", "H 1.54 0.93 2.61"], "nearest_atoms_of_the_slab": ["O 0.00 0.00 0.00", "La 1.99 -1.15 -0.58", "O 3.97 0.00 -0.03", "O 1.98 3.38 0.02", "La 0.02 2.26 -0.62", "O 1.98 -3.43 -0.03", "La 3.95 2.26 -0.61", "La -1.95 -1.15 -0.61", "O -1.95 -3.42 0.01", "O 1.98 1.14 -2.11"]}}, "orbital_levels_from_the_vacuum_eV": {"about": "A thin slab's edges differ from a thick crystal's, and may be those of either face. An empty level within 1.2 eV of the vacuum is left out.", "r²SCAN+rVV10": {"clean_slab_over_the_whole_zone": {"highest_filled": -5.74, "lowest_empty": -1.34}, "free_adsorbate": {"highest_filled": -6.95}, "clean_slab_on_the_mesh": {"highest_filled": -5.81, "lowest_empty": -1.34}, "with_the_adsorbate_on_the_mesh": {"highest_filled": -5.58, "shares_of_those_on_the_adsorbate": [0.02]}}, "HSE06": {"clean_slab_over_the_whole_zone": {"highest_filled": -6.36}, "free_adsorbate": {"highest_filled": -7.51}, "clean_slab_on_the_mesh": {"highest_filled": -6.44}, "with_the_adsorbate_on_the_mesh": {"highest_filled": -6.21, "shares_of_those_on_the_adsorbate": [0.03]}}}, "runs_below": "They are those on the slab with its adsorbate, and any that ran out of memory. The references' had like inputs, and are left out with their warnings. The first steps were stopped after six on purpose, which our DFT code can call a failure.", "run_times": ["search for poses with the learned potential PET-MAD-S 1.6.0 and D3 (94 atoms): 547 s on 16 vCPUs (AMD EPYC).", "r²SCAN+rVV10 first steps from several poses in our DFT code, 3 runs (94 atoms): 121 to 432 s each on 8 vCPUs (AMD EPYC).", "r²SCAN+rVV10 relaxation in our DFT code, 3 runs (94 atoms): 29 to 158 s each on 8 vCPUs (AMD EPYC).", "r²SCAN+rVV10 forces at displaced structures, for vibrations, in our DFT code (94 atoms): 603 s on 8 vCPUs (AMD EPYC).", "r²SCAN+rVV10 single point in our DFT code, 2 runs (94 atoms): 162 to 296 s each on 8 vCPUs (Intel Xeon).", "rev-vdW-DF2 and RPBE single points in our DFT code (94 atoms): 59 s on 8 vCPUs (AMD EPYC).", "HSE06 single point in our DFT code (94 atoms): 13 s on one H200.", "ωB97M-V single point in our DFT code (94 atoms): 20 s on one H200."]}